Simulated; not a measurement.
{"formula": "CuFeSe2", "space_group": "P-42m", "property": "an insulator's band gap by Slater's half-occupation idea, a semilocal stand-in for GW", "method": {"name": "the DFT-1/2 method, starting from the crystal as relaxed in r²SCAN", "program": "VASP 6.6.1; Quantum ESPRESSO 7.5 for the free atoms' tabulated potentials", "run_in": "PBEsol-1/2", "in_general": "Ferreira, Marques and Teles's method (2008) adds to PBEsol the change in an atom's potential on losing half an electron, cut off to give the widest gap. It is self-consistent, without spin–orbit coupling. Against Tran and Blaha's measured gaps (2017), ours average 0.3 eV too wide for 32 semiconductors (at worst 1.0), and too narrow for five wide-gap oxides (0.5), seven wide-gap halides (1.0), and copper(I) oxide and halides (0.9). Quantum ESPRESSO's atomic code gives that change in the potential, and VASP the levels. Our own scripts trim the change, add it to the PAW data, choose the shells and radii, and find the band edges.", "caveats": ["The method is poor for magnets. In our tests the gaps of Fe₂O₃, MnO and NiO lay 0.6, 1.6 and 3.3 eV under the measured ones, Cr₂O₃'s wasn't widened, and CoO's and EuO's stayed closed. Both spins have the same correction here, but Doumont, Tran and Blaha (2019) did little better on the first five with one that depends on the spin. It can also err the other way: ferromagnetic GdN got a least direct gap of 1.9 eV, for a measured optical gap of 0.9 (Trodahl et al., 2007).", "Its base functional and its rule for d shells were kept here partly because the alternatives overshot measured gaps further, and this crystal may have been among those compared.", "X-rays barely tell Cu from Fe. Here Fe is on two sites in equal numbers, as Mössbauer spectra show. The structure was published in P-42c, but lies within 0.1 Å of one in P-42m with half the cell."]}, "notes": ["The method is poor for magnets. In our tests the gaps of Fe₂O₃, MnO and NiO lay 0.6, 1.6 and 3.3 eV under the measured ones, Cr₂O₃'s wasn't widened, and CoO's and EuO's stayed closed. Both spins have the same correction here, but Doumont, Tran and Blaha (2019) did little better on the first five with one that depends on the spin. It can also err the other way: ferromagnetic GdN got a least direct gap of 1.9 eV, for a measured optical gap of 0.9 (Trodahl et al., 2007)."], "structure": {"cell": {"a": 5.54, "c": 5.595}, "sites": [["Cu", "2e", 0.5, 0, 0], ["Fe", "1a", 0, 0, 0], ["Fe", "1c", 0, 0, 0.5], ["Se", "4n", 0.2474, 0.2474, 0.2536]], "relaxed_in": "r²SCAN", "starting_structure": "a guess, made by exchanging Cu and Fe in an entry of the Crystallography Open Database"}, "values": {"band_gap_in_PBEsol-1/2_in_eV": 0.56, "excess_of_the_least_direct_gap_over_the_band_gap_in_PBEsol-1/2_in_eV": 0.16}, "notes_on_the_results": {"notes": ["Band gap in PBEsol-1/2, by VASP, on the structure and in the magnetic order that r²SCAN gave: 0.56 eV, indirect. The least direct gap is 0.72 eV. That is in the zone of the magnetic cell, which is twice as large as the crystal's primitive cell and folds its bands. It began from free atoms with the ground state's moments, so a shell that has a choice of orbitals may have filled others than the ground state's.", "In plain PBEsol, the valence top's projection on the atoms' orbitals is 44% Se p, 30% Cu d and 22% Fe d. Half an electron was taken from each of Se 4p and Cu 3d.", "The radii were scanned on a coarser k-mesh, where plain PBEsol gives no gap. With Se 4p's potential cut off at 1.57, 1.84 and 2.15 Å, the gap is 0.50, 0.56 and 0.50 eV, against 0.12 without it, so 1.83 Å was taken, at the peak of a curve through those. With Cu 3d's potential cut off at 0.91, 1.07 and 1.25 Å, the gap is 0.55, 0.56 and 0.54 eV, against 0.36 without it, so 1.06 Å was taken, at the peak of a curve through those.", "With the correction, the projection is 46% Se p, 31% Cu d and 20% Fe d at the valence top, and 92% Fe d at the conduction bottom.", "Band gap in r²SCAN itself, by our DFT code in the ground state: 0.58 eV, indirect.", "Moments within atomic spheres in PBEsol-1/2: Fe 3.22 μB (r²SCAN has 3.18 to 3.29)."], "on_the_method": {"caveats": ["The least direct gap is 0.72 eV. That is in the zone of the magnetic cell, which is twice as large as the crystal's primitive cell and folds its bands. It began from free atoms with the ground state's moments, so a shell that has a choice of orbitals may have filled others than the ground state's."]}}, "run_times": {"this_calculation": ["VASP, PBEsol-1/2 ground state and band-edge search, with the coarser runs that choose the correction (16 atoms, 64 k-points, spin-polarised): 58 min on 16 vCPUs (AMD EPYC)."]}}